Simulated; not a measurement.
{"formula": "Cs2HgIBr3", "space_group": "P2_1/m", "property": "spin–orbit splittings at the band edges", "method": {"name": "r²SCAN with spin–orbit coupling", "program": "dft", "known_error": "In our tests on 11 semiconductors with no atom heavier than tellurium, r²SCAN's split-off energies were typically 5% under the measured ones (in Carrier and Wei, arXiv:cond-mat/0403409), while its gaps are usually too narrow, and its spin splittings have had only one test against measurement (Sakano et al., arXiv:1205.3005)."}, "notes": ["The bands, and so the gap, were made self-consistent with spin–orbit coupling, with no atom moved.", "The crystal has an inversion, which with time reversal keeps every level twofold, so no band's spins are split.", "The remaining notes are on the crystal's structure and ground state.", "The gap of a halide in r²SCAN+rVV10 is typically 25 to 35% too narrow, by our tests.", "With spin–orbit coupling a gap in r²SCAN+rVV10 is usually too narrow, so it needn't be nearer the real one than the gap without."], "structure": {"cell": {"a": 7.416, "b": 7.807, "c": 10.642, "beta": 111.93}, "sites": [["Cs", "2e", 0.1943, 0.25, 0.0352], ["Cs", "2e", 0.253, 0.25, 0.5822], ["Hg", "2e", 0.7917, 0.25, 0.205], ["I", "2e", 0.6026, 0.25, 0.3825], ["Br", "2e", 0.624, 0.25, 0.9382], ["Br", "4f", -0.0445, 0.0097, 0.7309]], "relaxed_in": "r²SCAN+rVV10", "starting_structure": "a calculated one, made by putting other elements into a structure from the Materials Project or the Crystallography Open Database and relaxing it with the learned potential PET-OMat"}, "values": {"r²SCAN_gap_without_the_coupling_eV": 2.68, "r²SCAN_gap_with_the_coupling_eV": 2.49, "valence_top_at": "Γ", "conduction_bottom_at": "Γ", "valence_spin_splitting_meV": 0, "valence_spin_splitting_coefficient_α_eV_Å": 0, "conduction_spin_splitting_meV": 0, "conduction_spin_splitting_coefficient_α_eV_Å": 0}, "ground_state": {"method": "r²SCAN+rVV10", "program": "dft", "energy_above_hull_meV_per_atom": 6, "magnetic_order": "none"}, "notes_on_the_results": {"notes": ["Without the coupling, neither edge is a threefold level that lies clear of the other bands, so no split-off energy is given."]}, "run_times": {"this_property": ["r²SCAN single point (14 atoms, 3×3×3 k-mesh): 15 s on 4 vCPUs (Intel Xeon).", "r²SCAN single point (14 atoms, 72 k-points): 18 s on 16 vCPUs (Intel Xeon).", "r²SCAN single point with band energies (14 atoms, 3×3×3 k-mesh, bands at 51 k-points): 22 s on 16 vCPUs (Intel Xeon).", "r²SCAN single point with band energies (14 atoms, 3×3×3 k-mesh, bands at 5 k-points): 28 s on 4 vCPUs (Intel Xeon).", "r²SCAN+SOC single point with band energies (14 atoms, 3×3×3 k-mesh, with a search for the band edges over many further k-points): 27 s on 16 vCPUs (Intel Xeon).", "Together these used 21 vCPU-minutes."]}}